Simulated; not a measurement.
{"property": "capture of carriers at a defect's level", "host": "wurtzite GaN", "formula": "GaN", "space_group": "P6_3mc", "defect": "Pd on a site of Ga", "symbol": "Pd_Ga", "level": "(+1/0)", "series": ["Capture at the levels of Pd_Ga in wurtzite GaN", "Capture at the (+1/0) level of Pd_Ga in wurtzite GaN, alone and with a neighbouring defect", "Capture at the (+1/0) level of defects on a site of Ga in wurtzite GaN", "Capture at the (+1/0) level of Pd on a cation's site, in several hosts"], "method": "Every value is calculated by DFT, and not measured, in our plane-wave PAW DFT code. Each is under its method's name: the screened hybrid HSE06; DD-r²SCAN, which is r²SCAN with a share of 1/ε∞ = 0.184 of unscreened exact exchange; the middle-range hybrid HISS; or plain r²SCAN, whose gap is too narrow. The cell has 156 sites, on r²SCAN's lattice, with one mean-value k-point and smooth cutoffs centred on 480 eV (HSE06 and HISS) and 510 eV (DD-r²SCAN and r²SCAN). Each charge's start came from a search of many sites, shapes and spins in r²SCAN and HSE06. HSE06 relaxed those starts. To find two states that a downhill path joins, one charge's structure is then given the other charge and relaxed. Each method relaxed both states at those spins, and followed each along the line through the minima, with closed shells kept unpolarised. Lower electronic states were searched for at both minima's structures, and not at the other points. The points take a looser SCF tolerance than the default, which moved a test's energy by under 0.2 meV. Where the carrier leaves its orbital on the defect, the difference of the two curves is extended as a straight line. Levels have Kumagai and Oba's correction (Phys. Rev. B 89, 195205), and count from that method's own band edges. The ions beyond the cell are added, as a second vibration that a point charge displaces, to the relaxation energies, Huang–Rhys factors, light, barriers and cross-sections. Cross-sections follow Alkauskas, Yan and Van de Walle (Phys. Rev. B 90, 075202), on each method's anharmonic curves. All take HSE06's electron–phonon coupling with the bands within 26 meV of the edge, uncorrected for the cell's charge, and a point charge's Sommerfeld factor at HSE06's harmonic mean mass. That analysis is by our own code. There is no spin–orbit coupling, dispersion term, vibrational entropy or narrowing of the gap by vibrations.", "lab_check": {"result": "This kind missed most of the marks that were set before it was compared with measurements. Only its levels passed. The figures are HSE06's, mostly for Si, Ge and GaN, and no gate oxide or silicon nitride was checked.", "levels": "Passed in HSE06 and DD-r²SCAN, and missed in the other two. 55 of 57 were found, and missed by 0.13 eV on average (10% of the gap), and by up to 0.67. DD-r²SCAN's missed by 0.13, HISS's by 0.18 and r²SCAN's by 0.28. Differences within a host missed by 0.14 eV, which is 90% of their mean size, though those over 0.2 eV had the right sign in 93% of pairs. The only three in oxides (Ga₂O₃ and ZnO) were all about 0.4 eV too shallow (34 to 71% of their depth). HSE06's gaps of GaN and AlN are 8% too narrow, and the other hybrids' 5 to 16% too wide. Oxides' gaps may be further off.", "relaxation_energies": "Missed. 20 were too large by 0.17 eV on average (53% of the measured mean), as an offset and not a factor, and the other hybrids' were larger still. In GaN about 0.07 eV of that comes from how the measured ones are defined. Changes within a host were good to 28%, and those over 0.1 eV had the right sign in 96% of pairs. Ten phonon energies were 37% too low, largely as they leave out the ions beyond the cell.", "light": "Missed. All 16 energies were too low, by 0.45 eV on average (17%; DD-r²SCAN's missed by 12% and HISS's by 11%) and by up to 1.3 in ZnO, though changes over 0.2 eV within a host all had the right sign. Ten widths in GaN were within 11% on average, but their order was unreliable.", "cross_sections": "Missed badly. 30 of 44 got a value. The 16 that release under three times their relaxation energy were off by a median factor of 10, and by up to 10⁵. The other 14 were off by a median factor of about 6,000, and by up to 10¹⁰ or more, nearly all too low, as were all 7 at attractive centres.", "barriers": "Missed. The cross-sections' own had a value for only 11, which missed by 0.02 eV on average, or as much as their size. Of the 16 classical barriers on the curves, 8 were under 0.1 eV, and the rest were 0.12 to 2.3 eV. So a high barrier or a small cross-section here doesn't show that the real capture is slow."}, "known_error": "A random sample, of 69 levels of 25 defects, was repeated in HSE06 in a cell about twice as large, at one k-point. In gaps over 2 eV the levels moved by 0.3% of the gap on average, the relaxation energies by 1.5% of their mean and the barriers by 5% of theirs. In narrower gaps those were 1.3%, 7% and 27%, the last mostly in a few cases. Cross-sections typically moved under twofold, but at worst by over 10⁵ (in Ge). By the later, fuller set of those repeats, about one in nine distances between the minima, and one in seven Huang–Rhys factors, moved by 10% or more. Searching 26 crossings in all coordinates changed their barriers by about 20% of their mean, and lowered 5 by over 0.1 eV. In a small cell, VASP's HSE06 repeated 172 sums of the two relaxation energies to 0.3% of their mean in the wider gaps, and to 0.5% in the narrower. In one more it ended in another electronic state, and was 55% higher. A barrier that rests on an extended curve is rough. Searching 47 defects again, with three times the random moves, found a state that was over 0.1 eV lower at 5 of their 154 stable charges (3%), all in oxides.", "definitions": "Q is the mass-weighted distance along the straight line from the higher charge's minimum (x = 0) to the lower's (x = 1). A charge's relaxation energy is its energy at the other's structure above its own minimum. Its phonon energy is from the cell's curvature along Q about that minimum, and its Huang–Rhys factor counts the phonons in its relaxation. A barrier on the curves is the least classical energy at which the two states meet, with the carrier at its band's edge. Tunnelling or a crossing off the line can make a real activation energy far lower, and a repulsive centre's field adds to it. Marcus's is (released − λ)²/4λ, for the mean relaxation energy λ, where the two are within twofold. A capture is inverted if it releases more than the final charge's relaxation energy. Light's energies are vertical ones, between the level and that band's edge. They're given where they lie in the gap and both charges keep the carrier on the defect, and don't show that it glows. A width is at half height, for a Gaussian. It takes one vibration along the line for all those in the cell, and so is narrower than they would give wherever soft and stiff ones both take part. A cross-section is for direct capture by many phonons alone, into one final structure, and is the coefficient over √(3kT/m), with the density-of-states mass. It leaves out capture through excited or hydrogen-like states, other vibrations, Auger capture and light, so a real one can be far larger. The carrier is taken to be in its band, though many oxides trap holes by themselves. A host's atom between the sites, with an empty site beside it, has sometimes just swung aside by about 1 Å, with its bonds whole. A small v is a vacancy.", "notes_with_values_in_HSE06_unless_they_name_another_method": ["Some of these results are doubtful; see the notes after them."], "band_gap_eV": {"HSE06": 3.21, "DD-r²SCAN": 3.69, "HISS": 4.06, "r²SCAN": 2.36}, "level_above_valence_band_eV": {"HSE06": 0.55, "DD-r²SCAN": 0.69, "HISS": 0.66, "r²SCAN": 0.25}, "distance_between_the_minima_u½Å": {"HSE06": 1.31, "DD-r²SCAN": 1.25, "HISS": 1.3, "r²SCAN": 1.14}, "longest_move_of_an_atom_Å": {"HSE06": 0.16, "DD-r²SCAN": 0.15, "HISS": 0.16, "r²SCAN": 0.13}, "part_of_each_relaxation_energy_from_ions_beyond_the_cell_eV": 0.14, "states": [{"charge": 1, "net_spin_μB": 2, "structure_in_HSE06": "One Pd lies on a 4-fold site of Ga, with 4 N at 1.97 to 2.06 Å.", "relaxation_energy_eV": {"HSE06": 0.46, "DD-r²SCAN": 0.45, "HISS": 0.51, "r²SCAN": 0.34}, "phonon_energy_meV": {"HSE06": 40, "DD-r²SCAN": 42, "HISS": 44, "r²SCAN": 38}, "Huang_Rhys_factor": {"HSE06": 9.3, "DD-r²SCAN": 8.9, "HISS": 9.8, "r²SCAN": 6.8}}, {"charge": 0, "net_spin_μB": 3, "structure_in_HSE06": "One Pd lies on a 4-fold site of Ga, with 4 N at 2.09 Å.", "relaxation_energy_eV": {"HSE06": 0.52, "DD-r²SCAN": 0.51, "HISS": 0.57, "r²SCAN": 0.42}, "phonon_energy_meV": {"HSE06": 42, "DD-r²SCAN": 44, "HISS": 45, "r²SCAN": 41}, "Huang_Rhys_factor": {"HSE06": 10.0, "DD-r²SCAN": 10.0, "HISS": 11.0, "r²SCAN": 8.2}}], "electron_capture": {"reaction": "Pd_Ga(+1) + e⁻ → Pd_Ga(0)", "centre": "attractive", "energy_released_eV": {"HSE06": 2.66, "DD-r²SCAN": 3.01, "HISS": 3.4, "r²SCAN": 2.11}, "barrier_on_the_curves_eV": {"HISS": "over 2.5"}, "Marcus's_barrier_eV": {"HSE06": 2.42, "DD-r²SCAN": "over 2.5", "HISS": "over 2.5", "r²SCAN": 1.99}, "emitted_light_eV": {"HSE06": 2.14, "DD-r²SCAN": 2.49, "HISS": 2.83, "r²SCAN": 1.7}, "its_width_at_0_K_eV": {"HSE06": 0.41, "DD-r²SCAN": 0.42, "HISS": 0.44, "r²SCAN": 0.38}, "absorbed_light_that_frees_the_carrier_eV": {"HSE06": 3.11, "DD-r²SCAN": 3.46, "HISS": 3.9}, "doubts_on_the_cross_section": "In HSE06 the capture releases over three times its relaxation energy, where one vibration gives far too little, and other routes usually take over. An attractive centre often captures much faster through its hydrogen-like states.", "direct_multiphonon_cross_section_at_300_K_cm²": {"HSE06": "under 1e-24", "DD-r²SCAN": "under 1e-24", "HISS": "under 1e-24", "r²SCAN": "under 1e-24"}, "in_HSE06": {"coupling_eV_per_u½Å": 0.0041, "coupling_taken_at": "Pd_Ga(0)", "Sommerfeld_factor_at_300_K": 7.4}}, "hole_capture": {"reaction": "Pd_Ga(0) + h⁺ → Pd_Ga(+1)", "centre": "neutral", "energy_released_eV": {"HSE06": 0.55, "DD-r²SCAN": 0.69, "HISS": 0.66, "r²SCAN": 0.25}, "barrier_rests_on_an_extended_curve_in": "HSE06, DD-r²SCAN and r²SCAN", "barrier_on_the_curves_eV": {"HSE06": 0.01, "DD-r²SCAN": 0.04, "HISS": 0.01, "r²SCAN": 0.01}, "Marcus's_barrier_eV": {"HSE06": 0.0, "DD-r²SCAN": 0.02, "HISS": 0.01, "r²SCAN": 0.01}, "emitted_light_eV": {"HSE06": 0.1, "DD-r²SCAN": 0.24, "HISS": 0.15}, "absorbed_light_that_frees_the_carrier_eV": {"HSE06": 1.07, "DD-r²SCAN": 1.2, "HISS": 1.23, "r²SCAN": 0.67}, "direct_multiphonon_cross_section_at_300_K_cm²": {"HSE06": 1.7e-16, "DD-r²SCAN": 9e-17, "HISS": 1.4e-16, "r²SCAN": 1.2e-16}, "its_range_among_the_hybrids_in_decades": 0.3, "in_HSE06": {"coupling_eV_per_u½Å": 0.0052, "coupling_taken_at": "Pd_Ga(+1)", "Sommerfeld_factor_at_300_K": 1.0, "coefficient_at_300_K_cm³_per_s": 1.8e-09, "cross_section_cm²": {"150 K": 2.5e-16, "450 K": 1.4e-16}, "its_activation_energy_near_300_K_eV": -0.01}}, "agreement_between_methods": {"the_level_lies": {"in the gap's lower half": "HSE06, DD-r²SCAN, HISS and r²SCAN"}, "the_lower_barrier_on_the_curves_is": {"the hole's": "HSE06, DD-r²SCAN, HISS and r²SCAN"}, "the_electron's_capture_is": {"inverted": "HSE06, DD-r²SCAN, HISS and r²SCAN"}, "the_hole's_capture_is": {"inverted": "HSE06, DD-r²SCAN and HISS", "not inverted": "r²SCAN"}, "range_of_λ_among_the_hybrids_as_percent_of_its_mean": 12}, "atoms_in_HSE06": {"orbital_that_takes_the_carrier": "By Löwdin's projections at x = 0.5 and one k-point, which can make like atoms differ, it has 35% on Pd1 (mostly d), 32% on N1 (mostly p), 6% on N2 (mostly p), 5% on N3 (mostly p) and 5% on N4 (mostly p), and 3% on the half of the atoms that is furthest from the defect.", "bonds_and_near_distances_that_change_most_Å_from_+1_to_0": ["N1–Pd1 1.972 → 2.092", "N1–Ga5 1.997 → 1.929", "Ga3–N1 1.997 → 1.929", "N1–Ga4 1.995 → 1.929", "Ga1–N2 1.981 → 1.937", "Ga2–N3 1.979 → 1.937"], "columns": "atom | place at x = 0, in Å from the defect's middle | move to x = 1, in Å | moments at x = 0 and 1, in μB | Bader charges likewise", "nearest_atoms": ["Pd1 | 0.00 0.00 0.00 | 0.00 0.00 0.04 | 0.81 1.43 | 0.91 0.82", "N2 | -1.70 -0.98 -0.60 | -0.01 0.00 -0.05 | 0.29 0.29 | -1.43 -1.49", "N3 | 1.71 -0.98 -0.60 | 0.01 0.00 -0.04 | 0.30 0.29 | -1.43 -1.49", "N4 | 0.00 1.97 -0.60 | 0.00 0.01 -0.04 | 0.30 0.29 | -1.43 -1.49", "Ga1 | -1.61 -0.93 -2.58 | 0.01 0.00 0.00 | 0.01 0.02 | 1.69 1.69", "Ga2 | 1.61 -0.93 -2.58 | -0.01 0.00 0.00 | 0.01 0.02 | 1.69 1.69", "Ga3 | 1.64 -0.94 2.62 | -0.03 0.01 0.03 | 0.01 0.02 | 1.69 1.69", "Ga4 | -1.64 -0.94 2.62 | 0.03 0.01 0.03 | 0.01 0.02 | 1.69 1.69", "Ga5 | 0.00 1.89 2.62 | 0.00 -0.03 0.03 | 0.01 0.02 | 1.69 1.69"]}, "curves_in_HSE06": {"columns": "x | Q in u½Å | the cell's energy in eV above its own minimum, of Pd_Ga(+1) | of Pd_Ga(0). Brackets mark a point that the curve leaves out, as one charge's electrons are changing their state there or before it, and a dash one that wasn't obtained.", "points": ["-2.56 | -3.34 | 2.625 | 5.217", "-1.93 | -2.52 | 1.419 | 3.448", "-1.30 | -1.70 | 0.616 | 2.075", "-0.65 | -0.85 | 0.150 | 1.047", "0.00 | 0.00 | 0.000 | 0.375", "0.25 | 0.33 | 0.020 | 0.209", "0.50 | 0.65 | 0.081 | 0.092", "0.75 | 0.98 | 0.178 | 0.023", "1.62 | 2.11 | (0.670) | 0.135", "2.31 | 3.01 | – | 0.591", "3.03 | 3.96 | – | 1.388", "3.81 | 4.98 | – | 2.582"]}, "host_crystal": {"primitive_cell_Å": ["3.1839 0.0000 0.0000", "-1.5920 2.7574 0.0000", "0.0000 0.0000 5.1846"], "supercell_matrix": [[3, -1, 1], [-2, -3, 2], [1, -2, -2]], "nearest_image_Å": 12.6, "means_over_directions_in_r²SCAN": {"optical_permittivity": 5.43, "static_permittivity": 9.95, "mean_longitudinal_optical_phonon_meV": 91}, "masses_of_one_band_and_valley_in_HSE06": {"electron": {"density_of_states": 0.2, "harmonic_mean": 0.2}, "hole": {"density_of_states": 1.4, "harmonic_mean": 0.51}}}, "notes_on_the_results": {"notes_with_values_in_HSE06_unless_they_name_another_method": ["In r²SCAN the carrier changes its orbital on the defect between the minima. The curves keep to one orbital, so barriers beyond that change are less sure."]}, "run_times": ["HSE06 relaxation and search for lower electronic states in our DFT code, 2 runs (156 atoms): 29 to 55 s each on one H200.", "HSE06 relaxation and search for lower electronic states in our DFT code (156 atoms): 23 s on one H100.", "HSE06 in our DFT code: both charges' relaxations, the points of both curves, and the searches for lower electronic states (156 atoms): 220 s on one H200.", "HSE06 relaxation of the perfect supercell, and band edges in the primitive cell, in our DFT code (156 atoms): 19 s on one H200.", "HSE06 electron–phonon couplings with the band edges in our DFT code (156 atoms): 134 s on one H200.", "DD-r²SCAN in our DFT code: both charges' relaxations, the points of both curves, and the searches for lower electronic states (156 atoms): 254 s on one H200.", "DD-r²SCAN relaxation of the perfect supercell, and band edges in the primitive cell, in our DFT code (156 atoms): 17 s on one H200.", "HISS in our DFT code: both charges' relaxations, the points of both curves, and the searches for lower electronic states (156 atoms): 276 s on one H200.", "HISS relaxation of the perfect supercell, and band edges in the primitive cell, in our DFT code (156 atoms): 28 s on one H200.", "r²SCAN in our DFT code: both charges' relaxations, the points of both curves, and the searches for lower electronic states (156 atoms): 919 s on 32 vCPUs (AMD EPYC).", "r²SCAN relaxation of the perfect supercell, and band edges in the primitive cell, in our DFT code (156 atoms): 12 s on one H200."]}